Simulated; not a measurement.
{"formula": "VSn2", "space_group": "I4/mcm", "property": "Bader charges", "method": {"name": "r²SCAN, with Bader's analysis of the density", "program": "our DFT code", "known_error": "In our tests on over 100 crystals, our DFT code's and VASP's mean charges of an element differed by 0.01 e in the median, and by about 0.3 e at most, in perchlorates, where our DFT code's match a calculation with all the electrons."}, "notes": ["A Bader charge is not an oxidation state: in a salt it's usually smaller, and in an alloy it also counts how the atoms share the space.", "Our own script averages the atoms' charges, and gives any maximum of the density on a bond between two like atoms of a non-metal or metalloid to those atoms.", "Electrons between the atoms, as in an electride, count as an atom's unless the density has a maximum there.", "The values leave out spin–orbit coupling.", "The remaining notes are on the crystal's structure and ground state.", "r²SCAN puts grey tin, the reference for Sn, about 0.1 eV per atom too far below white tin, the metal (against the real difference in Mehl et al., arXiv:2010.07168). So a metal's formation energy can be about 0.1 eV too high for each Sn atom, as our fit to measured intermetallics also finds, with a wide scatter. That changes its energy above the hull only where elemental Sn is a competing phase.", "r²SCAN can give a metal moments that are too large, or that the real one lacks, and can choose the wrong order.", "r²SCAN's large moments on V made several metals' volumes over 5% too large in our tests."], "structure": {"cell": {"a": 6.774, "c": 5.473}, "sites": [["V", "4a", 0, 0, 0.25], ["Sn", "8h", 0.1624, 0.6624, 0]], "relaxed_in": "r²SCAN", "starting_structure": "a calculated one from the Alexandria database"}, "values": {"mean_charges_e": {"V": 0.63, "Sn": -0.32}, "mean_basin_volumes_Å3": {"V": 13.0, "Sn": 24.9}}, "ground_state": {"method": "r²SCAN", "program": "our DFT code", "energy_above_hull_meV_per_atom": 4, "magnetic_order": "antiferromagnetic"}, "run_times": {"this_property": ["Our DFT code, r²SCAN single point with Bader charges (12 atoms, 360 k-points, spin-polarised): 20 s on 16 vCPUs (AMD EPYC)."]}}